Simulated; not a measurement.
{"formula": "Rb2LiMnBr5", "space_group": "Cmc2_1", "property": "band gap", "method": {"name": "HSE06, without phonons or spin–orbit coupling", "program": "dft"}, "notes": ["Whether the gap is direct is judged in the zone of the magnetic cell, which is twice as large as the crystal's primitive cell and folds its bands.", "Excitations within a partly filled d shell can absorb light far below this gap.", "The remaining notes are on the crystal's structure and ground state.", "r²SCAN+U+rVV10 can choose the wrong magnetic order, or give one to a crystal that really has none."], "structure": {"cell": {"a": 4.221, "b": 19.412, "c": 13.55}, "sites": [["Rb", "4a", 0, 0.1103, 0], ["Rb", "4a", 0, 0.1303, 0.3795], ["Li", "4a", 0, 0.4342, 0.2421], ["Mn", "4a", 0, 0.2085, 0.6671], ["Br", "4a", 0, 0.0709, 0.6419], ["Br", "4a", 0, 0.284, 0.0357], ["Br", "4a", 0, 0.3069, 0.3048], ["Br", "4a", 0, 0.3416, 0.6864], ["Br", "4a", 0, 0.4994, 0.3944]], "relaxed_in": "r²SCAN+U+rVV10 (U = 1.7 eV on Mn)", "starting_structure": "a calculated one from the Alexandria database"}, "values": {"band_gap_eV": 4.62, "gap_type": "indirect", "least_direct_gap_eV": 4.75, "sizes_of_the_largest_moments_within_atomic_spheres_μB": {"Mn": 4.53}}, "ground_state": {"method": "r²SCAN+U+rVV10", "program": "dft", "energy_above_hull_meV_per_atom": 21, "band_gap_eV": 3.94, "magnetic_order": "antiferromagnetic"}, "notes_on_the_results": {"on_the_method": {"known_error": "We have no test on such salts of divalent manganese, and in our tests on ten ionic halides without moments, to which it gave 4 to 6 eV, HSE06 was 1.1 to 2.6 eV narrower than the measured band gap."}}, "run_times": {"this_property": ["HSE06 single point with band energies (36 atoms, 6 k-points, bands at 6 k-points, spin-polarised): 1.9 min on 32 vCPUs (Intel Xeon)."]}}